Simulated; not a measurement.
{"formula": "Cd2TeSe", "space_group": "P-4m2", "property": "point defect", "of": {"defect": "Te on Se's site"}, "method": {"name": "r²SCAN+rVV10 supercell at one k-point, searched from several starting structures in PBEsol, corrected for its size, and set against HSE06's band edges", "program": "VASP 6.6.1, with our DFT code for the band edges and the permittivity, and pydefect 0.10.1 for the correction", "known_error": "This sort of defect wasn't checked systematically, but donors' levels deeper than 0.1 eV were 0.4 eV from measured ones on average, and anion vacancies' 0.6 eV; formation energies were 0.5 eV off for Schottky and Frenkel pairs, nearly all in halides, and a like calculation of neutral oxygen vacancies was 0.8 eV off."}, "notes": ["Charges from +2 to −2 were calculated, in a supercell of 48 atoms whose images lie 11.8 Å apart. There, at one mean-value k-point, away from Γ, VASP relaxed 16 defect structures with PBEsol, and then, with r²SCAN+rVV10, the best at each charge that the defect held. A relaxation stops, often at its first step in the second functional, once it is predicted to gain under 4 meV more in the first or 8 meV in the second, and that gain is counted. One that runs out of steps may have up to 50 meV left. The size correction (after Kumagai and Oba) uses a static permittivity of 10.3 to 10.4 by axis.", "An electron that might trap itself beside it wasn't sought. Only the nearest neighbours are listed, so longer bonds may be left out.", "The remaining notes are on the crystal's structure and ground state.", "Without spin–orbit coupling, a narrow gap in r²SCAN+rVV10 of a compound of Sb, Te, Hg or Tl can be too wide as well as too narrow.", "With spin–orbit coupling a gap in r²SCAN+rVV10 is usually too narrow, so it needn't be nearer the real one than the gap without."], "caution": "Some of these results are doubtful; see the notes after them.", "values": {"host_band_gap_eV": 1.35, "stable_charges": [0], "transition_levels": [], "formation_energy_with_fermi_level_at_valence_band_top_eV": {"0": -0.01}, "formation_energy_with_fermi_level_in_mid_gap_eV": -0.01, "growth_for_these_energies": {"favours_the_defect": "most", "chemical_potentials_from_elements_at_0_K_eV": {"Te": 0.0, "Se": -0.42}, "in_equilibrium_with": ["the phases into which the crystal would decompose, in its place", "solid CdSe from the Materials Project", "solid CdTe from the Materials Project"]}}, "structure": {"cell": {"a": 4.47, "c": 6.284}, "sites": [["Cd", "2g", 0, 0.5, 0.2679], ["Te", "1a", 0, 0, 0], ["Se", "1c", 0.5, 0.5, 0.5]], "relaxed_in": "r²SCAN+rVV10", "starting_structure": "a calculated one from the Materials Project"}, "ground_state": {"method": "r²SCAN+rVV10", "program": "our DFT code", "energy_above_hull_meV_per_atom": 15, "magnetic_order": "none"}, "notes_on_the_results": {"notes": ["Aligned by the mean electrostatic potential, HSE06's valence-band top lies 0.23 eV below r²SCAN+rVV10's, and its conduction-band bottom 0.22 eV above r²SCAN+rVV10's, whose gap is 0.90 eV with the supercell's settings. These values leave out spin–orbit coupling, which narrows the ground state's gap by 0.22 eV. Unless it is said below, a deep level stays put while those edges move, so its depth changes by that edge's shift.", "The defect is neutral at every Fermi level, with no level in the gap.", "At a charge of 0, it has 4 Cd at 2.80 Å, where Se had 4 Cd at 2.67 Å.", "These energies put the crystal 15 meV per atom above its competing phases of other formulas, which is within the functional's error, so it is taken as level with them, which narrows the chemical potentials' range or fixes them.", "With the Fermi level at the valence-band top, the formation energy is 1.08 eV at a charge of +2. By these runs that charge is never stable, and in a larger cell the defect may not keep it."]}, "run_times": {"this_property": ["Our DFT code, r²SCAN single point, 2 runs (4 atoms): 7 s (72 k-points) and 9 s (294 k-points) on 4 vCPUs (AMD EPYC).", "Our DFT code, r²SCAN single point with band energies, 3 runs (4 atoms, 245 k-points): from 7 s (bands at 3 k-points) to 16 s (bands at 100 k-points) on 4 vCPUs (AMD EPYC), summing to 33 s.", "Our DFT code, HSE06 single point (4 atoms, 108 k-points): 19 s on 16 vCPUs (AMD EPYC).", "Our DFT code, r²SCAN DFPT Γ-point phonons, permittivity and Born charges with their ground state (4 atoms, 245 k-points, 1,296-point k-mesh for the density and further k-points of its own for the field's response): 25 s on 16 vCPUs (AMD EPYC).", "pydefect, finite-size charge corrections, 13 runs: 2 s each on 4 vCPUs (AMD EPYC), summing to 26 s.", "Its runs, timed or not, include those on the perfect crystal, and any on an element, but not those behind its hull of competing phases."]}}